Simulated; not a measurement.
{"formula": "TiVCl6", "space_group": "P-31m", "property": "band gap", "method": {"name": "HSE06, without phonons or spin–orbit coupling", "program": "dft", "known_error": "In our tests on 44 magnetic insulators of 3d metals, HSE06 missed the measured gap, mostly an edge of absorption, by 0.7 eV on average, and was usually too wide."}, "notes": ["Whether the gap is direct is judged in the zone of the magnetic cell, which is twice as large as the crystal's primitive cell and folds its bands.", "HSE06 can hold up moments and open a false gap in a compound that is really a metal, as many with one d electron or a mixed valence are.", "The remaining notes are on the crystal's structure and ground state.", "r²SCAN+U+rVV10 can choose the wrong magnetic order, or give one to a crystal that really has none."], "structure": {"cell": {"a": 6.128, "c": 5.93}, "sites": [["Ti", "1a", 0, 0, 0], ["V", "1b", 0, 0, 0.5], ["Cl", "6k", 0.3082, 0, 0.2403]], "relaxed_in": "r²SCAN+U+rVV10 (U = 1.4 eV on Ti and 1 eV on V)", "starting_structure": "a calculated one from the Open Quantum Materials Database"}, "values": {"band_gap_eV": 1.47, "gap_type": "indirect, but nearly direct", "least_direct_gap_eV": 1.49, "sizes_of_the_largest_moments_within_atomic_spheres_μB": {"V": 2.24}}, "ground_state": {"method": "r²SCAN+U+rVV10", "program": "dft", "energy_above_hull_meV_per_atom": 32, "band_gap_eV": 0.96, "magnetic_order": "antiferromagnetic"}, "run_times": {"this_property": ["HSE06 single point with band energies (16 atoms, 32 k-points, bands at 1 k-point, spin-polarised): 72 s on 16 vCPUs (Intel Xeon)."]}}